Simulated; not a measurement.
{"formula": "CrO3", "space_group": "Pnma", "property": "Bader charges", "method": {"name": "r²SCAN+rVV10, with Bader's analysis of the density", "program": "our DFT code", "known_error": "In our tests on over 100 crystals, our DFT code's and VASP's mean charges of an element differed by 0.01 e in the median, and by about 0.3 e at most, in perchlorates, where our DFT code's match a calculation with all the electrons."}, "notes": ["Sites are numbered by element in the order of the structure's list, and are given only where an element's atoms differ by 0.05 e or more.", "A Bader charge is not an oxidation state: in a salt it's usually smaller, and in an alloy it also counts how the atoms share the space.", "Our own script averages the atoms' charges, and gives any maximum of the density on a bond between two like atoms of a non-metal or metalloid to those atoms.", "The remaining notes are on the crystal's structure and ground state.", "The gap in r²SCAN+rVV10 is typically 20 to 30% too narrow, by our tests."], "structure": {"cell": {"a": 5.573, "b": 7.77, "c": 5.007}, "sites": [["Cr", "4c", 0.2366, 0.25, 0.0595], ["O", "4c", 0.0305, 0.25, 0.3165], ["O", "8d", 0.1988, 0.088, 0.8786]], "relaxed_in": "r²SCAN+rVV10", "starting_structure": "a calculated one from the Alexandria database"}, "values": {"mean_charges_e": {"Cr": 2.21, "O": -0.74}, "charges_of_unlike_sites_e": {"O1": -0.94, "O2": -0.63}, "mean_basin_volumes_Å3": {"Cr": 7.2, "O": 15.7}}, "ground_state": {"method": "r²SCAN+rVV10", "program": "our DFT code", "energy_above_hull_meV_per_atom": 64, "magnetic_order": "none"}, "notes_on_the_results": {"notes": ["The remaining notes are on the crystal's structure and ground state.", "Another structure of this formula, one from the Materials Project in space group Ama2, lies 21 meV per atom below the crystal."]}, "run_times": {"this_property": ["Our DFT code, r²SCAN+rVV10 single point with Bader charges (16 atoms, 180 k-points): 28 s on 4 vCPUs (AMD EPYC)."]}}